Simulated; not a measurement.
{"formula": "CdIn2GeN4", "space_group": "I-42m", "property": "shifts of the vibrations at Γ with pressure", "method": {"name": "harmonic modes at Γ, from force constants by perturbation theory in r²SCAN, in cells with 2% less and more volume, with the shape and atoms relaxed", "program": "The DFT code, with our own scripts for the modes and their slopes", "known_error": "In our tests on 14 insulators without moments, half of 62 measured slopes, all under 10 cm⁻¹ per GPa, were met within 0.4, and nine in ten within 1.1."}, "notes": ["A Grüneisen parameter is −d ln ν/d ln V, and a slope is that times the frequency over the bulk modulus, both at zero pressure and 0 K.", "In our tests, two codes' Grüneisen parameters differed by up to 0.15 for lines above 170 cm⁻¹, and mostly by up to 0.4 for those from 90 to 150, and none under 90 was compared. For a line near 90 cm⁻¹ that pressure softens fast, they were −5.9 and −4.4.", "Polar modes are taken at their transverse frequencies."], "caution": "The crystal's structure or ground state is in some doubt; see the notes after the results.", "structure": {"cell": {"a": 4.97, "c": 9.271}, "sites": [["Cd", "2a", 0, 0, 0], ["In", "4d", 0, 0.5, 0.25], ["Ge", "2b", 0, 0, 0.5], ["N", "8i", 0.2158, 0.2158, 0.3821]], "relaxed_in": "r²SCAN", "starting_structure": "a calculated one from the Alexandria database"}, "values": {"highest_mode_slope_cm-1_per_GPa": 6.4, "highest_mode_gruneisen_parameter": 1.35, "least_gruneisen_parameter_of_modes_from_50_cm-1": 0.0, "modes": [{"frequency_cm-1": 117, "symmetry": "E", "allowed_in": "Raman and infrared", "gruneisen_parameter": 0.0, "slope_cm-1_per_GPa": 0.0, "kinetic_energy_and_motion": "Cd 58%, In 35%"}, {"frequency_cm-1": 122, "symmetry": "B2", "allowed_in": "Raman and infrared", "gruneisen_parameter": 0.8, "slope_cm-1_per_GPa": 0.7, "kinetic_energy_and_motion": "Cd 73%"}, {"frequency_cm-1": 133, "symmetry": "B1", "allowed_in": "Raman", "gruneisen_parameter": 0.4, "slope_cm-1_per_GPa": 0.4, "kinetic_energy_and_motion": "In 97%"}, {"frequency_cm-1": 176, "symmetry": "E", "allowed_in": "Raman and infrared", "gruneisen_parameter": 0.7, "slope_cm-1_per_GPa": 0.8, "kinetic_energy_and_motion": "In 86%"}, {"frequency_cm-1": 233, "symmetry": "E", "allowed_in": "Raman and infrared", "gruneisen_parameter": 1.3, "slope_cm-1_per_GPa": 2.0, "kinetic_energy_and_motion": "Ge 54%, In 20%, Cd 16%"}, {"frequency_cm-1": 275, "symmetry": "B2", "allowed_in": "Raman and infrared", "gruneisen_parameter": 1.01, "slope_cm-1_per_GPa": 1.9, "kinetic_energy_and_motion": "Ge 53%, In 39%"}, {"frequency_cm-1": 426, "symmetry": "E", "allowed_in": "Raman and infrared", "gruneisen_parameter": 1.44, "slope_cm-1_per_GPa": 4.1, "kinetic_energy_and_motion": "N 88%; turns GeN₄ groups"}, {"frequency_cm-1": 428, "symmetry": "B2", "allowed_in": "Raman and infrared", "gruneisen_parameter": 1.04, "slope_cm-1_per_GPa": 3.0, "kinetic_energy_and_motion": "N 87%; bends GeN₄ groups"}, {"frequency_cm-1": 496, "symmetry": "A1", "allowed_in": "Raman", "gruneisen_parameter": 1.19, "slope_cm-1_per_GPa": 3.9, "kinetic_energy_and_motion": "N 100%; bends GeN₄ groups"}, {"frequency_cm-1": 520, "symmetry": "E", "allowed_in": "Raman and infrared", "gruneisen_parameter": 1.48, "slope_cm-1_per_GPa": 5.1, "kinetic_energy_and_motion": "N 88%; stretches In–N"}, {"frequency_cm-1": 556, "symmetry": "A2", "allowed_in": "neither Raman nor infrared", "gruneisen_parameter": 1.47, "slope_cm-1_per_GPa": 5.5, "kinetic_energy_and_motion": "N 100%; turns GeN₄ groups"}, {"frequency_cm-1": 595, "symmetry": "B1", "allowed_in": "Raman", "gruneisen_parameter": 1.34, "slope_cm-1_per_GPa": 5.3, "kinetic_energy_and_motion": "N 97%; bends GeN₄ groups"}, {"frequency_cm-1": 658, "symmetry": "B2", "allowed_in": "Raman and infrared", "gruneisen_parameter": 1.45, "slope_cm-1_per_GPa": 6.4, "kinetic_energy_and_motion": "N 91%; stretches Ge–N antisymmetrically"}, {"frequency_cm-1": 660, "symmetry": "E", "allowed_in": "Raman and infrared", "gruneisen_parameter": 1.51, "slope_cm-1_per_GPa": 6.7, "kinetic_energy_and_motion": "N 92%; stretches Ge–N antisymmetrically"}, {"frequency_cm-1": 707, "symmetry": "A1", "allowed_in": "Raman", "gruneisen_parameter": 1.35, "slope_cm-1_per_GPa": 6.4, "kinetic_energy_and_motion": "N 100%; stretches Ge–N symmetrically"}], "bulk_modulus_GPa": 150, "percent_change_of_axes_for_1_percent_of_volume": {"a": 0.28, "c": 0.43}}, "ground_state": {"method": "r²SCAN", "program": "dft", "energy_above_hull_meV_per_atom": 13, "magnetic_order": "none"}, "notes_on_the_results": {"notes": ["A separate calculation of its harmonic spectrum, by frozen waves, found no imaginary mode at its own wavevectors.", "The remaining notes are on the crystal's structure and ground state.", "In r²SCAN, a gap as narrow as this crystal's is often half the real one, or less."]}, "run_times": {"this_property": ["r²SCAN relaxation in a fixed cell, 7 runs (8 atoms, 400 k-points): from 13 s (1 step) to 33 s (3 steps) on 4 vCPUs (AMD EPYC), summing to 2.2 min.", "r²SCAN DFPT Γ-point phonons with their ground state (8 atoms, 400 k-points): 28 s on 16 vCPUs (Intel Xeon 6975P-C).", "r²SCAN DFPT Γ-point phonons with their ground state, 2 runs (8 atoms, 400 k-points): 64 s to 1.9 min each on 4 vCPUs (Intel Xeon 6975P-C).", "Together these used 28 vCPU-minutes."]}}